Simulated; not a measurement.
{"formula": "LaY6In", "space_group": "P4/mmm", "property": "magnetic moments under pressure", "method": {"name": "r²SCAN, from cells of slightly less and more volume with the shape and atoms relaxed, at 0 K", "program": "dft", "known_error": "In our tests of r²SCAN on three strongly magnetic metals, the net moment's fall with pressure was within 12% of the measured one in two of them, but three times too small in YFe₂, and in 29 crystals whose d ln m/d ln V was 1 or more, another meta-GGA found no magnetic order in half, and typically differed by a factor of two in the rest."}, "notes": ["The remaining notes are on the crystal's structure and ground state.", "r²SCAN can give a metal moments that are too large, or that the real one lacks, and can choose the wrong order."], "caution": "The crystal's structure or ground state is in some doubt; see the notes after the results.", "structure": {"cell": {"a": 5.048, "c": 9.992}, "sites": [["La", "1a", 0, 0, 0], ["Y", "1c", 0.5, 0.5, 0], ["Y", "1d", 0.5, 0.5, 0.5], ["Y", "4i", 0, 0.5, 0.2602], ["In", "1b", 0, 0, 0.5]], "relaxed_in": "r²SCAN", "starting_structure": "a calculated one from the Alexandria database"}, "values": {"log_moment_slope_with_log_volume": 0.81, "hydrostatic_bulk_modulus_GPa": 39.6}, "ground_state": {"method": "r²SCAN", "program": "dft", "energy_above_hull_meV_per_atom": 81, "magnetic_order": "ferrimagnetic", "kind_of_order_is_decided_in_this_method": false}, "notes_on_the_results": {"notes": ["With 2% less and more volume (steps of 0.02 in ln V), and the shape and atoms relaxed, in the same magnetic order, the pressure changes by +0.82 and −0.77 GPa, which is a bulk modulus of 39.6 GPa. Each 1% of volume changes a by 0.37% and c by 0.27%.", "The integral of the spin density's size, which is 0.61 μB per atom, changes by −1.69% when squeezed and by +1.55% when stretched, so d ln m/d ln V is 0.81. The net moment changes by −0.002 and +0.004 μB per formula unit.", "The remaining notes are on the crystal's structure and ground state.", "The magnetic order is undecided, since the lowest states are too close to rank with confidence.", "In its magnetic order, a distortion shifts atoms by up to 0.04 Å, which is averaged out in the structure that is given."]}, "run_times": {"this_property": ["r²SCAN relaxation in a fixed cell, 5 runs (8 atoms, 384 k-points, spin-polarised): from 20 s (1 step) to 2.5 min (4 steps) on 16 vCPUs, summing to 6.0 min."]}}